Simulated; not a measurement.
{"formula": "K2LiUSe4", "space_group": "P2/m", "property": "magnetic ground state among collinear orders", "method": {"name": "r²SCAN+rVV10", "program": "dft", "known_error": "On compounds of Ce, Yb and the actinides in our tests, it told rightly whether a magnet has a net moment or is an antiferromagnet in 29 of 41, and gave moments to 30 of 43 that have no magnetic order. Its competing phases and elements may have used any of our builds. Put on one zero, their energies agreed within 0.13 meV per atom in nine of ten, but about one magnetic run in fifty ended in another state."}, "notes": ["The moments are spins alone, and a site's is that within a sphere whose radius is about 0.4 of its atom's shortest bond.", "A label such as Se1 counts that element's sites, in the structure's order.", "The values with spin–orbit coupling rest on a further run, with no atom moved and the spins started along c. All the others leave it out. A small change in an actinide's spin doesn't show that the coupling matters little.", "A partly filled 5f shell has several states in r²SCAN, and a calculation can end in one that is up to 0.1 eV per atom above the lowest, with another gap and another ranking of the magnetic orders.", "The moments on uranium are the spins alone, without the orbital moment, which opposes the spin and is usually as large or larger. The real moments on uranium, and their order, may be quite different, or they may vanish.", "r²SCAN puts the filled 5f levels of uranium too high and the empty ones too low, so the real gap may be much wider than r²SCAN's.", "With spin–orbit coupling a gap in r²SCAN+rVV10 is usually too narrow, so it needn't be nearer the real one than the gap without."], "caution": "Some of these results are doubtful; see the notes after them.", "values": {"magnetic_order": "antiferromagnetic", "kind_of_order_is_decided_in_this_method": true, "net_moment_μB_per_formula_unit": 0.0, "site_moments_μB": {"U": [1.32, -1.32], "Se1": [0.08, -0.08]}, "with_spin_orbit": {"sizes_of_spin_moments_μB": {"U": 1.19}}, "without_it_on_the_same_k_points": {"sizes_of_spin_moments_μB": {"U": 1.32}}, "list_of_orders": [{"order": "the ground state's order (spins opposed in all of the U–U pairs at 4.24 Å, none at 6.97 Å and none at 7.82 Å)", "energy_meV_per_magnetic_atom": -9.7}, {"order": "spins opposed in all of the U–U pairs at 4.24 Å, none at 6.97 Å and all at 7.82 Å", "energy_meV_per_magnetic_atom": -9.6}, {"order": "spins opposed in all of the U–U pairs at 4.24 Å, all at 6.97 Å and none at 7.82 Å", "energy_meV_per_magnetic_atom": -6.9}, {"order": "spins opposed in all of the U–U pairs at 4.24 Å, all at 6.97 Å and all at 7.82 Å", "energy_meV_per_magnetic_atom": -6.2}, {"order": "parallel spins", "energy_meV_per_magnetic_atom": 0}]}, "structure": {"cell": {"a": 6.97, "b": 4.239, "c": 7.824, "beta": 107.5}, "sites": [["K", "1a", 0, 0, 0], ["K", "1e", 0.5, 0.5, 0], ["Li", "1f", 0, 0.5, 0.5], ["U", "1g", 0.5, 0, 0.5], ["Se", "2m", 0.2519, 0, 0.701], ["Se", "2n", 0.2702, 0.5, 0.3]], "relaxed_in": "r²SCAN+rVV10", "starting_structure": "a calculated one from the Alexandria database"}, "ground_state": {"method": "r²SCAN+rVV10", "program": "dft", "energy_above_hull_meV_per_atom": 25}, "notes_on_the_results": {"notes": ["By their coarse meshes of k-points, the list's energies can be several meV off.", "Spins are opposed in all of the U–U pairs at 4.24 Å. The spins form alternating (010) layers, 4.2 Å apart.", "This is the lowest state found from nine collinear starts. The list's distances and energies, per U, are from rougher runs with fewer k-points, on the structure relaxed from parallel spins. With the full k-points, and relaxed only where that promised a gain, this state lies 8.9 meV per U below parallel spins. Relaxing this order promised next to no gain, so its structure is the one to which the parallel start relaxed. The list leaves out further states, from −3.0 up."]}}